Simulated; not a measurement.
{"formula": "TbNbO4", "space_group": "C2/c", "property": "band gap under pressure", "method": {"name": "r²SCAN, from cells of slightly less and more volume with the shape and atoms relaxed, at 0 K", "program": "our DFT code", "known_error": "In our tests of r²SCAN on nine mostly stiff crystals without moments, the gap's dE/d ln V was on average 1.0 eV from the measured one and its dE/dP 7 meV per GPa, though a soft crystal's error per GPa can be many times that; none of those tests used our PAW files with 4f in the core."}, "notes": ["With 4f held in the core, the band edges are those of the other electrons, and the real crystal may have a 4f level between them.", "The remaining notes are on the crystal's structure and ground state.", "Tb is calculated as trivalent, with its 4f electrons held in the core, so their moment and levels are left out. Its PAW file is pslibrary's, regenerated with an added f projector that was set by agreement with VASP.", "Tb's filled 4f level can really lie above the anions' bands, and narrow the gap greatly.", "The gap in r²SCAN is usually too narrow, unless a real 4f level lies inside it."], "caution": "Some of these results are doubtful; see the notes after them.", "structure": {"cell": {"a": 7.106, "b": 11.018, "c": 5.104, "beta": 131.81}, "sites": [["Tb", "4e", 0, 0.1284, 0.25], ["Nb", "4e", 0, 0.6081, 0.25], ["O", "8f", 0.1593, 0.2898, 0.6612], ["O", "8f", 0.2466, 0.4675, 0.1997]], "relaxed_in": "r²SCAN", "starting_structure": "a calculated one from the Materials Project"}, "values": {"gap_slope_with_pressure_meV_per_GPa": -7.6, "gap_slope_with_log_volume_eV": 1.13, "least_direct_gap_slope_with_log_volume_eV": null, "hydrostatic_bulk_modulus_GPa": 149}, "ground_state": {"method": "r²SCAN", "program": "our DFT code", "energy_above_hull_meV_per_atom": 0, "band_gap_eV": 4.16, "magnetic_order_without_4f_moments": "none"}, "notes_on_the_results": {"notes": ["With 2% less and more volume (steps of 0.02 in ln V), and the shape and atoms relaxed, the pressure changes by +3.17 and −2.81 GPa, which is a bulk modulus of 149 GPa. Each 1% of volume changes a by 0.41%, b by 0.44% and c by 0.31%, and the angles too.", "The r²SCAN gap changes by −19 meV when squeezed and by +26 meV when stretched, so dE/d ln V is 1.13 eV and dE/dP is −7.6 meV per GPa.", "The least direct gap changes by +19 meV when squeezed and by −29 meV when stretched. Those make no single slope. The squeezed side alone gives a dE/d ln V of −0.95 eV and the stretched side −1.43, and neither counts as a result."]}, "run_times": {"this_property": ["Our DFT code, r²SCAN relaxation in a fixed cell, 9 runs (12 atoms, 288 k-points): from 8 s (1 step) to 23 s (6 steps) on 16 vCPUs (AMD EPYC), summing to 2.4 min.", "Our DFT code, r²SCAN single point with band energies, 3 runs (12 atoms, bands at 45 k-points): from 13 s (75 k-points) to 17 s (60 k-points) on 4 vCPUs (AMD EPYC), summing to 47 s.", "Together these used 42 vCPU-minutes."]}}